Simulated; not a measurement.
{"formula": "Ba2Ru3O9(OH)", "space_group": "P2_12_12_1", "property": "refractive index and optical absorption", "method": {"name": "r²SCAN by independent particles, moved to HSE06's gap, without excitons, local fields, phonons or spin–orbit coupling", "program": "dft", "known_error": "We have no test on magnets, and in our tests on 54 other crystals with direct gaps over 1.2 eV, it missed the refractive index measured below the gap by 3% on average."}, "notes": ["The onsets share the error of HSE06's gap. In our one test on a magnet of a 4d or 5d metal HSE06's gap was about 2 eV wider than the measured one, and in 44 magnetic insulators of 3d metals it missed by 0.7 eV on average.", "Coordinates of k are in the reciprocal axes of the conventional cell.", "The remaining notes are on the crystal's structure and ground state.", "r²SCAN can choose the wrong magnetic order, or give one to a crystal that really has none."], "caution": "Some of these results are doubtful; see the notes after them.", "values": {"refractive_index_at_long_wavelengths": 2.63, "electronic_permittivity": 6.9, "refractive_index_at_589_nm": 3.68, "refractive_index_at_589_nm_by_polarisation": {"along a": 4.08, "along b": 4.05, "along c": 2.77}, "birefringence_at_long_wavelengths": 0.481, "birefringence_at_589_nm": 1.316, "abbe_number": null, "onset_of_direct_absorption_at_1_per_μm_eV": 1.79, "onset_above_band_gap_eV": 0.11, "onset_of_direct_absorption_at_10_per_μm_eV": 1.96, "direct_absorption_at_589_nm_per_μm": 11, "efficiency_of_an_ideal_solar_cell_0.5_μm_thick_by_direct_absorption_percent": 25.4}, "structure": {"cell": {"a": 7.066, "b": 9.896, "c": 12.26}, "sites": [["Ba", "4a", 0.2222, 0.1298, 0.3885], ["Ba", "4a", 0.2276, 0.667, 0.6032], ["Ru", "4a", 0.0643, 0.0108, 0.6501], ["Ru", "4a", 0.0726, 0.4946, 0.3373], ["Ru", "4a", 0.246, 0.2594, 0.7471], ["O", "4a", 0.0075, 0.353, 0.7697], ["O", "4a", 0.0022, 0.8246, 0.2278], ["O", "4a", 0.0324, 0.9433, 0.5139], ["O", "4a", 0.0389, 0.4408, 0.4947], ["O", "4a", 0.131, 0.0998, 0.7999], ["O", "4a", 0.1317, 0.5703, 0.1933], ["O", "4a", 0.1646, 0.189, 0.607], ["O", "4a", 0.1671, 0.6704, 0.3866], ["O", "4a", 0.1783, 0.0644, 0.1596], ["O", "4a", 0.1823, 0.593, 0.841], ["H", "4a", 0.1384, 0.3809, 0.5195]], "relaxed_in": "r²SCAN", "starting_structure": "a calculated one from the Materials Project"}, "ground_state": {"method": "r²SCAN", "program": "dft", "energy_above_hull_meV_per_atom": 0, "magnetic_order": "ferrimagnetic"}, "notes_on_the_results": {"notes": ["Every transition is moved up by 1.12 eV, which makes the least direct gap 1.74 eV, as in HSE06. The band gap in HSE06 is 1.68 eV, and without phonons nothing is absorbed between the two.", "The transition across r²SCAN's least direct gap, at the zone-boundary point k = (0, 0.5, 0), is forbidden or nearly so: its Kane energy 2|p|²/m is under 0.01 eV. The first transition at that point whose mean Kane energy is 1 eV or more lies 0.78 eV higher.", "The polarisations' onsets lie close together: their spread, from where one reaches 1 per μm to where all do, is 0.07 eV.", "Up to 9 eV, the mean ε₂, smoothed by 0.1 eV, has peaks of 6.0 at 2.5 eV, 5.5 at 3.3 eV, 5.2 at 4.4 eV and 5.5 at 7.7 eV.", "Light of 589 nm lies above the direct gap, so the index there is the real part of a complex one, which we haven't tested and which can change fast with the wavelength. The mean index doesn't rise from 656 nm to 486, where it is 3.32 and 2.89, so it has no Abbe number.", "Sunlight (AM1.5G) offers 23.2 mA/cm² above the band gap of 1.68 eV, of which a film 500 nm thick on a mirror, with no reflection at its front, absorbs 20.1 by direct transitions. With only the radiative loss of a perfect absorber with that gap, a film's efficiency would be 25.4%. That is as uncertain as the absorption near the edge.", "The shift exceeds the gap that it corrects, so the strength of the absorption near the edge is uncertain. Where that absorption is strong, the index is uncertain too, even at long wavelengths. In a magnet one shift for all transitions is crude, and those within an ion's own shell, which colour many such crystals, are missing.", "HSE06 can hold up moments and open a false gap in a compound of a 4d or 5d metal that is really a metal, as many ruthenates and molybdates are.", "The remaining notes are on the crystal's structure and ground state.", "Without a U, the gap in r²SCAN of a compound with moments on an open d shell can be several times too narrow.", "The ground state leaves out spin–orbit coupling, which is strong on Ru, and can change or remove the moments, and with them the order and any gap."]}, "run_times": {"this_property": ["HSE06 single point with band energies (64 atoms, 8 k-points, bands at 5 k-points, spin-polarised): 4.6 min on 32 vCPUs (Intel Xeon).", "r²SCAN single point with independent-particle optics (64 atoms, 54 k-points, 549 bands, k·p interpolation between the k-points, spin-polarised): 16 min on 16 vCPUs (Intel Xeon).", "r²SCAN single point with independent-particle optics (64 atoms, 54 k-points, 1 k-point for the optics, 181 empty bands, spin-polarised): 8.2 min on 16 vCPUs (Intel Xeon).", "Together these used 8.8 vCPU-hours."]}}